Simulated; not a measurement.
{"formula": "LaRu2Sb2", "space_group": "I4/mmm", "property": "Mössbauer parameters", "of": {"nucleus": "121Sb"}, "method": {"name": "r²SCAN", "program": "dft", "known_error": "In our tests its isomer shifts missed 16 measured ones by 0.5 mm/s on average, and its quadrupole couplings missed 83 measured ones of various elements, three of them Sb's, by 10% in the median."}, "notes": ["The parameters are for atoms at rest. Velocities are for the γ ray of 37.13 keV. The coupling is eQVzz, for the ground level's tabulated quadrupole moment Q of −543 mb (Stone, IAEA, INDC(NDS)-0833, 2021).", "The isomer shift is against InSb, from the density at the nucleus by a straight line that is fitted to the measured shifts of 16 sites. In our tests that line put InSb itself at +0.47 mm/s, and not at zero. How well it ranks similar crystals hasn't been tested.", "Spin–orbit coupling is left out, which can move the gradients at and beside Sb. In our tests it moved some heavy elements' by next to nothing, and Bi's in Bi₂Se₃ by over half."], "structure": {"cell": {"a": 4.447, "c": 11.14}, "sites": [["La", "2a", 0, 0, 0], ["Ru", "4d", 0, 0.5, 0.25], ["Sb", "4e", 0, 0, 0.3668]], "relaxed_in": "r²SCAN", "starting_structure": "a calculated one from the Alexandria database"}, "values": {"sites": {"Sb": {"isomer_shift_mm_per_s": 1.97, "quadrupole_coupling_mm_per_s": -7.12, "Vzz_1e21_V_per_m2": 16.2, "asymmetry": 0, "Vzz_axis": "along c"}}}, "ground_state": {"method": "r²SCAN", "program": "dft", "energy_above_hull_meV_per_atom": 102, "magnetic_order": "none"}, "notes_on_the_results": {"notes": ["By Löwdin's projections, Sb's valence shell holds 1.48 s and 3.36 p electrons, of which the p orbital along the axis of Vzz holds 1.03 electrons, and the two across it 1.17 each on average. These counts move charge from anions to cations, so they compare only between sites with like neighbours, and to about 0.03 electron. In our tests an imbalance of under 0.2 electron followed the gradient poorly. In a few test crystals an s electron was worth about −19 mm/s of shift, and a p electron +1."]}, "run_times": {"this_property": ["r²SCAN single point with electric field gradients, 2 runs (5 atoms): 14 s (1,600 k-points) and 27 s (3,888 k-points) on 4 vCPUs (Intel Xeon).", "r²SCAN single point (5 atoms, 864 k-points): 13 s on 4 vCPUs (Intel Xeon).", "Together these used 3.6 vCPU-minutes."]}}